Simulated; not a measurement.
{"formula": "CaBiO3", "space_group": "R3", "property": "electric field gradients and quadrupole couplings", "method": {"name": "r²SCAN", "program": "dft", "known_error": "In our tests on 74 crystals, 83 quadrupole couplings of various elements lay typically 10% from the measured ones, and within 25% four times in five, though small ones can be far off."}, "notes": ["The gradients are for atoms at rest. Vzz is the tensor's principal value of largest size. A coupling is the size of eQVzz/h, for the isotope's tabulated quadrupole moment Q (Stone, IAEA, INDC(NDS)-0833, 2021, and for Bi arXiv:2503.19488). A site's number counts its element's sites in the structure's order. The gradients are calculated with harder PAW data than usual, which can change the gradients at elements other than Bi by about a tenth.", "Spin–orbit coupling is left out, which can move the gradients at and beside Bi. In our tests it moved some heavy elements' by next to nothing, and Bi's in Bi₂Se₃ by over half.", "The remaining notes are on the crystal's structure and ground state.", "The gap in r²SCAN is typically 20 to 30% too narrow, by our tests."], "caution": "The crystal's structure or ground state is in some doubt; see the notes after the results.", "structure": {"cell": {"a": 5.853, "c": 15.031}, "sites": [["Ca", "3a", 0, 0, 0], ["Ca", "3a", 0, 0, 0.2766], ["Bi", "3a", 0, 0, 0.4905], ["Bi", "3a", 0, 0, 0.78], ["O", "9b", 0.0572, 0.7138, 0.5566], ["O", "9b", 0.0695, 0.3779, 0.0656]], "relaxed_in": "r²SCAN", "starting_structure": "a calculated one from the Open Quantum Materials Database"}, "values": {"sites": {"Ca1": {"Vzz_1e21_V_per_m2": 1.24, "asymmetry": 0.0, "isotope": "43Ca", "quadrupole_coupling_size_MHz": 1.22, "highest_NQR_line_MHz": 0.262}, "Ca2": {"Vzz_1e21_V_per_m2": 1.13, "asymmetry": 0.0, "isotope": "43Ca", "quadrupole_coupling_size_MHz": 1.11, "highest_NQR_line_MHz": 0.238}, "Bi1": {"Vzz_1e21_V_per_m2": 5.1, "asymmetry": 0.0, "Vzz_axis": "along c", "isotope": "209Bi", "quadrupole_coupling_size_MHz": 52.0, "highest_NQR_line_MHz": 8.67}, "Bi2": {"Vzz_1e21_V_per_m2": 10.5, "asymmetry": 0.0, "Vzz_axis": "along c", "isotope": "209Bi", "quadrupole_coupling_size_MHz": 107, "highest_NQR_line_MHz": 17.8}, "O1": {"Vzz_1e21_V_per_m2": 9.64, "asymmetry": 0.45, "isotope": "17O", "quadrupole_coupling_size_MHz": 5.97, "highest_NQR_line_MHz": 1.73}, "O2": {"Vzz_1e21_V_per_m2": 7.27, "asymmetry": 0.47, "isotope": "17O", "quadrupole_coupling_size_MHz": 4.5, "highest_NQR_line_MHz": 1.3}}}, "ground_state": {"method": "r²SCAN", "program": "dft", "energy_above_hull_meV_per_atom": 12, "magnetic_order": "none"}, "notes_on_the_results": {"notes": ["By Löwdin's projections, Bi1's p orbital along the axis of Vzz holds 0.57 electrons, and the two across it 0.57 each on average; Bi2's p orbital along the axis of Vzz holds 0.53 electrons, and the two across it 0.54 each on average. These counts move charge from anions to cations, so they compare only between sites with like neighbours, and to about 0.03 electron. In our tests an imbalance of under 0.2 electron followed the gradient poorly.", "The remaining notes are on the crystal's structure and ground state.", "Another structure of this formula, one from OQMD in space group R3 too but with its atoms arranged differently, lies 12 meV per atom below the crystal."]}, "run_times": {"this_property": ["r²SCAN single point with electric field gradients (10 atoms, 320 k-points, 800 eV cutoff): 29 s on 4 vCPUs (AMD EPYC).", "r²SCAN single point (10 atoms, 320 k-points): 13 s on 4 vCPUs (AMD EPYC).", "Together these used 2.8 vCPU-minutes."]}}